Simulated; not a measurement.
{"material": "amorphous C₇₀Si₁₉H₁₁ at 2.460 g/cm³", "nominal_atomic_percent": {"C": 70.0, "H": 11.0, "Si": 19.0}, "how_its_cells_were_made": "Learned potentials (NEPs) cooled 6 melts of about 109 atoms (starting temperature 4000 K) at 35 to 140 K/ps, at the stated density. Of several coolings of each, the amorphous one of lowest energy was annealed by the learned potential PET-MAD. The amorphous ones were 5 from NEP89. VASP, in r²SCAN+rVV10 without spin, then relaxed each glass's atoms at 0 K. Springs hindered gas molecules from forming while it was hot. The density is an input. So fast a quench leaves far more dangling bonds than a real film has, and the composition may really crystallise or unmix.", "remarks": ["Some of these results are doubtful; see the notes after them."], "cell": "Number 4 of 5. One cell's values scatter about the glass's.", "atoms_in_the_cell": {"C": 77, "H": 12, "Si": 21}, "structure": {"method": "A learned potential's quench, last relaxed in r²SCAN+rVV10 by our DFT code.", "cubic_cell_side_angstrom": 10.101, "positions_angstrom": {"C": [[10.1, 7.64, 8.9], [7.0, 9.24, 4.03], [4.39, 3.52, 9.05], [0.62, 9.46, 3.36], [7.47, 2.22, 8.03], [3.04, 8.87, 1.3], [5.67, 7.12, 4.03], [5.01, 6.12, 4.88], [5.01, 2.91, 7.81], [8.99, 7.72, 9.77], [3.79, 6.78, 2.38], [3.15, 5.38, 9.96], [9.29, 2.65, 0.34], [9.01, 0.19, 10.1], [3.57, 5.47, 2.85], [1.07, 0.65, 3.19], [9.8, 2.62, 8.97], [7.19, 3.96, 0.89], [4.62, 7.67, 3.16], [4.04, 5.21, 4.18], [4.56, 2.12, 2.52], [3.38, 4.21, 4.91], [0.48, 2.95, 1.18], [3.24, 6.75, 0.01], [0.04, 5.14, 9.08], [9.32, 7.01, 5.03], [4.35, 2.58, 0.12], [7.22, 1.4, 1.15], [2.6, 4.6, 2.2], [7.12, 4.11, 6.62], [1.89, 7.7, 4.61], [1.86, 9.27, 0.45], [9.02, 5.18, 9.95], [9.77, 6.84, 2.63], [6.52, 5.21, 1.02], [9.68, 5.48, 2.78], [1.33, 3.72, 0.34], [0.72, 8.87, 8.37], [3.34, 1.58, 2.6], [0.78, 2.89, 2.56], [9.33, 7.63, 3.67], [8.52, 1.36, 0.59], [6.12, 0.16, 8.16], [6.47, 3.3, 7.77], [3.25, 7.4, 1.24], [0.77, 3.75, 9.01], [8.7, 2.93, 8.02], [6.8, 7.83, 4.35], [2.31, 3.51, 4.36], [0.45, 6.35, 8.48], [0.32, 1.84, 3.59], [4.13, 5.41, 7.53], [8.24, 9.86, 3.83], [2.93, 9.28, 2.78], [6.57, 0.13, 1.18], [0.72, 7.37, 5.56], [6.51, 7.73, 0.94], [5.15, 2.62, 1.34], [8.44, 8.99, 0.17], [1.78, 8.58, 3.56], [4.29, 8.98, 3.3], [9.38, 9.05, 3.58], [3.89, 4.79, 8.91], [6.58, 2.71, 1.28], [7.17, 8.97, 0.81], [8.5, 3.97, 0.4], [1.89, 3.67, 3.01], [8.62, 4.0, 7.12], [4.35, 9.16, 5.93], [7.11, 6.46, 0.69], [6.63, 7.31, 7.19], [2.48, 0.64, 2.88], [2.35, 4.57, 0.81], [3.16, 6.58, 7.13], [8.39, 6.46, 0.05], [2.09, 9.13, 9.03], [7.26, 0.85, 7.8]], "H": [[5.52, 5.21, 1.45], [3.32, 2.36, 0.42], [0.01, 7.3, 1.71], [4.38, 2.25, 5.28], [3.92, 9.42, 0.91], [1.01, 8.64, 0.74], [1.58, 0.19, 0.7], [7.08, 7.13, 8.18], [5.55, 0.09, 1.54], [6.6, 3.99, 8.62], [5.5, 7.74, 1.26], [9.88, 4.84, 1.96]], "Si": [[9.01, 5.13, 4.39], [5.35, 9.92, 4.48], [8.72, 1.47, 4.46], [7.85, 7.86, 5.89], [5.35, 8.72, 7.52], [3.43, 7.81, 8.58], [3.59, 7.45, 5.5], [1.86, 2.84, 7.72], [5.41, 2.12, 4.2], [3.74, 3.76, 6.68], [2.68, 0.69, 8.27], [2.69, 0.18, 6.06], [9.97, 0.54, 8.59], [0.13, 4.21, 6.14], [4.8, 1.29, 8.75], [8.69, 0.19, 6.55], [1.35, 6.15, 6.89], [1.39, 2.2, 5.26], [5.85, 5.7, 6.59], [7.32, 3.4, 4.8], [0.7, 9.04, 6.49]]}}, "density": {"method": "It's an input.", "g_per_cm3": 2.46}, "pressure": {"method": "The static pressure at that density, in r²SCAN+rVV10 by our DFT code.", "known_error": "It was within 1.5 GPa of VASP's in 19 films. It depends on the quench, and isn't a prediction of a deposited film's stress.", "gpa": 0.8}, "thermal_conductivity": {"method": "Calculated by the harmonic theory of Allen and Feldman, in r²SCAN+rVV10 without spin, by our plane-wave PAW DFT code. That relaxed the cell's atoms again at its volume, to 0.003 eV/Å, and found its force constants by perturbation theory, at 500 eV and the k-point (¼, ¼, ¼). They were interpolated to 4×4×4 wavevectors. The long-ranged forces of the Born charges are left out in this cell, where the filled and empty levels at that k-point, which may be a defect's, lie within 0.5 eV, and the levels there are smeared by 0.05 eV. A mode's diffusivity sums its couplings to the others by the heat flux, and we gave that sum's delta function a Gaussian's standard deviation of 2.1 meV, which is four spacings of the lower half of the modes. The modes have Bose–Einstein statistics, and the structure is frozen at every temperature. Anharmonicity, the long free paths of sound waves, any electrons' heat and a film's interfaces are left out.", "known_error": "It failed its check, and can read far too low. For 17 films of silicon nitride, silicon and carbon at room temperature, it gave a median 0.7 of the measured value, and 0.4 to 1.0 for eight in ten. It told them apart no better than one constant does. Hydrogenated silicon came out at a third of the measured value, and a bulk diamond-like carbon at under a tenth. Three carbon films read 0.8 to 1.5 at room temperature, and 0.4 to 0.9 at 100 K.", "cautions": ["Some of these results are doubtful; see the notes after them."], "at_300_k_w_per_m_k": 1.23, "along_x_y_and_z_at_300_k_w_per_m_k": [1.12, 1.74, 0.842], "by_temperature_w_per_m_k": {"100 K": 0.449, "150 K": 0.722, "200 K": 0.938, "250 K": 1.1, "300 K": 1.23, "400 K": 1.41, "500 K": 1.52, "600 K": 1.6}, "notes_on_the_results": {"cautions": ["In this cell, halving or doubling the Gaussian changes the value at 100 K by 15%."]}}, "notes_on_the_results": {"remarks": ["1 of the 6 melts ended with crystallites or stacked layers, and is left out."]}, "run_times": ["r²SCAN+rVV10 relaxation, perturbation theory and Allen–Feldman sums in our DFT code (110 atoms): 511 s on 16 vCPUs (AMD EPYC)."]}